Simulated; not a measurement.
{"formula": "Nb2MoTe6", "space_group": "C2/m", "property": "optical response and colour of a metal", "method": {"name": "r²SCAN+rVV10", "program": "dft", "known_error": "In our tests on 21 metals, its reflectance near 633 nm missed the measured one by 4 percentage points in the median, but by 19 to 28 in copper, TiN and AuAl₂, and in an earlier test by 38 in VN."}, "notes": ["The spectrum is that of independent particles, without local fields or spin–orbit coupling. The free electrons' damping isn't calculated, but taken as 0.1 eV. The transitions between bands are smeared by 0.1 eV, and their lifetimes, which would smooth peaks and dips, are left out.", "A reflectance is a flat surface's at normal incidence, and the colour is that of its mirror reflection in daylight. They and ε are means over polarisations. The film is free-standing and has that mean ε, and the sunlight is AM1.5G. The sphere is far smaller than the wavelength, and a value for a range is a mean over photon energy.", "Local fields would change ε most for light polarised perpendicular to its layers."], "values": {"unscreened_plasma_energy_of_free_electrons_eV": null, "polarisation_of_plasmon_and_onset": "none, as they are those of the mean ε", "lowest_plasmon_eV": null, "interband_onset_eV": null, "reflectance_percent": {"450 nm": 41, "550 nm": 42, "633 nm": 41, "650 nm": 40}, "permittivity_at_633_nm": {"ε1": 14, "ε2": 12}, "interband_ε2": {"0.5 eV": 27, "0.75 eV": 15, "1 eV": 12, "1.25 eV": 7.9, "1.5 eV": 7.2, "2 eV": 12, "3 eV": 12, "5 eV": 9.6}, "colour_CIELAB": {"L*": 71, "a*": -2, "b*": 1, "C*": 2}, "sunlight_absorbed_by_an_opaque_piece_percent": 60, "daylight_through_a_10_nm_film_percent": 30, "width_of_hyperbolic_range_eV": 0.0, "absorption_of_a_small_sphere_in_water_um2_per_um3": {"400 to 700 nm": 9.0, "700 to 1350 nm": 4.9}, "mean_interband_ε2_from_800_to_2500_nm": 12}, "structure": {"cell": {"a": 17.654, "b": 3.636, "c": 8.128, "beta": 111.76}, "sites": [["Nb", "4i", 0.3572, 0, 0.7248], ["Mo", "2a", 0, 0, 0], ["Te", "4i", 0.167, 0, 0.0491], ["Te", "4i", 0.1779, 0, 0.5618], ["Te", "4i", 0.489, 0, 0.252]], "relaxed_in": "r²SCAN+rVV10", "starting_structure": "a calculated one from the Alexandria database"}, "ground_state": {"method": "r²SCAN+rVV10", "program": "dft", "energy_above_hull_meV_per_atom": 33, "magnetic_order": "none"}, "notes_on_the_results": {"notes": ["In this method it is a semimetal, whose few free carriers depend on how the Fermi level is smeared. Their plasma energy comes out about 1.5 eV (2.0 along b, 1.2 along a and 0.9 perpendicular to the ab plane), which is too rough to count as a value, and the plasmon gets none either.", "Up to 8 eV, the mean ε₂ of the transitions between bands has a local peak of 15 at 4.0 eV. It is already over 1 at 0.3 eV, the lowest energy that is looked at, so no onset is given.", "At 633 nm, by axis, ε is 10 + 5.0i at 22° from a, 12 + 15i along b and 20 + 16i at 44° from c. Depending on the polarisation, the reflectance runs from 31 to 47%, a contrast of 16 points.", "Between 0.5 and 5 eV, a small sphere of it in water absorbs with its most prominent peak at 1.24 eV, where its cross-section for each volume is 6.3 μm² per μm³ and ε is 0.47 + 9.0i for the polarisation that absorbs most. By 5 eV that cross-section has risen further, to 55. The sphere's plasmon needs ε₁ near −3.5 and a small ε₂.", "From 4.04 eV to 5.87 eV, ε₁ is negative for one polarisation and positive for another, and that is the widest of several such stretches. But to count as hyperbolic it has to be larger in size than ε₂ in both, and no such range is 0.05 eV wide. Within that stretch it comes nearest at 4.34 eV, where ε is −2.9 + 13i at 48° from a and 3.4 + 15i at 26° from c."]}, "run_times": {"this_property": ["r²SCAN+rVV10 single point with independent-particle optics (9 atoms, 288 k-points, 151 bands, k·p interpolation between the k-points): 53 s on 16 vCPUs (AMD EPYC)."]}}